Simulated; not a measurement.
{"formula": "MnN2F4", "space_group": "C2/m", "property": "lattice thermal conductivity", "of": {"temperature_K": 300}, "method": {"name": "harmonic phonons by finite displacements in r²SCAN+U+rVV10", "program": "Our DFT code for the forces and phonopy 4.13 for the interpolation, with our own scripts for the force constants and sums", "known_error": "In our tests of r²SCAN, 11 of 136 crystals with a measured structure had an imaginary mode, and in 7 crystals whose lowest mode was at 20i to 73i cm⁻¹, VASP's lay within 9 cm⁻¹ of it."}, "notes": ["Wavevectors q are in the reciprocal axes of the conventional cell.", "The remaining notes are on the crystal's structure and ground state.", "In our tests on five chlorides and bromides, the gap in r²SCAN with a U was up to 1.5 eV too narrow. We have tested no fluoride, whose gap may be several eV too narrow.", "r²SCAN+U+rVV10 can choose the wrong magnetic order, or give one to a crystal that really has none."], "caution": "The crystal's structure or ground state is in some doubt; see the notes after the results.", "structure": {"cell": {"a": 9.751, "b": 2.924, "c": 8.323, "beta": 124.22}, "sites": [["Mn", "2a", 0, 0, 0], ["N", "4i", 0.4348, 0, 0.4749], ["F", "4i", 0.0894, 0, 0.8691], ["F", "4i", 0.3666, 0, 0.8513]], "relaxed_in": "r²SCAN+U+rVV10 (U = 1.7 eV on Mn)", "starting_structure": "a calculated one from the Alexandria database"}, "values": {"conductivity_W_per_m_K": null}, "ground_state": {"method": "r²SCAN+U+rVV10", "program": "our DFT code", "energy_above_hull_meV_per_atom": 75, "magnetic_order": "ferromagnetic", "kind_of_order_is_decided_in_this_method": false}, "notes_on_the_results": {"notes": ["No conductivity was calculated, since the Boltzmann equation needs every phonon to be real.", "There are imaginary modes at 4 of the 14 wavevectors that were calculated. The lowest calculated mode is 36i cm⁻¹ at q = (1/2, 1/2, 1/2). It has 99% of its kinetic energy on N, and moves the atoms mostly along a. N moves furthest. So the crystal would distort at 0 K, unless zero-point motion prevents it. Heat can make such a structure stable, which harmonic phonons can't show.", "The remaining notes are on the crystal's structure and ground state.", "The crystal's relaxation began in space group P-1 with 7 atoms in the primitive cell, and ended within 0.03 Å of the higher symmetry of space group C2/m.", "The magnetic order is undecided, since the lowest states are too close to rank with confidence."]}, "run_times": {"this_property": ["Our DFT code, r²SCAN+U+rVV10 single point (7 atoms, 288 k-points, spin-polarised): 20 s on 4 vCPUs (AMD EPYC).", "Our DFT code, r²SCAN+U+rVV10 single point, 134 runs (spin-polarised): from 7 s (7 atoms, 288 k-points) to 57 s (28 atoms, 72 k-points) on 16 vCPUs (AMD EPYC), summing to 59 min.", "Our DFT code, PBEsol+U single point (7 atoms, 112 k-points, spin-polarised): 9 s on 4 vCPUs (AMD EPYC).", "Our DFT code, PBEsol+U single point (7 atoms, 384 k-points, spin-polarised): 9 s on 16 vCPUs (AMD EPYC).", "Our DFT code, PBEsol+U relaxation, 3 runs (7 atoms, spin-polarised): from 8 s (308 k-points, 2 steps) to 11 s (112 k-points, 14 steps) on 16 vCPUs (AMD EPYC), summing to 28 s.", "Our DFT code, PBEsol+U single point with band energies, 2 runs (7 atoms, 308 k-points, spin-polarised): 12 s (bands at 106 k-points) and 15 s (bands at 486 k-points) on 16 vCPUs (AMD EPYC).", "Our DFT code, PBEsol+U DFPT permittivity and Born charges with their ground state (7 atoms, 198 k-points, further k-points of its own for the field's response, spin-polarised): 28 s on 16 vCPUs (AMD EPYC).", "phonopy, phonon spectrum and thermal properties from given force constants (7 atoms): 3 s on 4 vCPUs (AMD EPYC).", "phonopy, phonon density of states from given force constants (7 atoms): 2 s on 4 vCPUs (AMD EPYC).", "Together these used 16 vCPU-hours."]}}